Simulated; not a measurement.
{"formula": "C5H7AgO2", "space_group": "P2_1/c", "property": "Bader charges", "method": {"name": "r²SCAN+rVV10, with Bader's analysis of the density", "program": "our DFT code", "known_error": "In our tests on over 100 crystals, our DFT code's and VASP's mean charges of an element differed by 0.01 e in the median, and by about 0.3 e at most, in perchlorates, where our DFT code's match a calculation with all the electrons."}, "notes": ["Sites are numbered by element in the order of the structure's list, and are given only where an element's atoms differ by 0.05 e or more.", "A Bader charge is not an oxidation state: in a salt it's usually smaller, and in an alloy it also counts how the atoms share the space.", "Our own script averages the atoms' charges, and gives any maximum of the density on a bond between two like atoms of a non-metal or metalloid to those atoms.", "The remaining notes are on the crystal's structure and ground state.", "r²SCAN+rVV10 puts Cu's and Ag's filled d levels too high, so such a compound's gap is typically 0.6 to 1.1 eV too narrow, and can close."], "values": {"mean_charges_e": {"Ag": 0.66, "H": 0.04, "C": 0.3, "O": -1.23}, "charges_of_unlike_sites_e": {"H1": 0.11, "H2": 0.05, "H3": 0.05, "H4": 0.01, "H5": 0.03, "H6": 0.02, "H7": 0.01, "C1": 1.68, "C2": -0.08, "C3": -0.05, "C4": -0.02, "C5": -0.01}, "mean_basin_volumes_Å3": {"Ag": 18.9, "H": 6.0, "C": 8.5, "O": 13.5}}, "structure": {"cell": {"a": 10.051, "b": 8.807, "c": 5.892, "beta": 91.57}, "sites": [["Ag", "4e", 0.0691, 0.1231, 0.4109], ["H", "4e", 0.1577, 0.659, 0.7484], ["H", "4e", 0.2819, 0.6414, 0.1062], ["H", "4e", 0.3265, 0.2475, 0.0626], ["H", "4e", 0.388, 0.4968, 1.0056], ["H", "4e", 0.4076, 0.6874, 0.9179], ["H", "4e", 0.417, 0.1121, 0.911], ["H", "4e", 0.4362, 0.1218, 0.2099], ["C", "4e", 0.1539, 0.0141, 0.894], ["C", "4e", 0.2394, 0.5784, 0.7621], ["C", "4e", 0.253, 0.0201, 0.0886], ["C", "4e", 0.3341, 0.6001, 0.9589], ["C", "4e", 0.3645, 0.1313, 0.0685], ["O", "4e", 0.0867, 0.6049, 0.3638], ["O", "4e", 0.149, 0.1307, 0.7656]], "relaxed_in": "r²SCAN+rVV10", "starting_structure": "a measured one from the Crystallography Open Database"}, "ground_state": {"method": "r²SCAN+rVV10", "program": "our DFT code", "energy_above_hull_meV_per_atom": 188, "magnetic_order": "none"}, "notes_on_the_results": {"notes": ["The remaining notes are on the crystal's structure and ground state.", "Its volume ends 5% smaller than in the measured structure from which it began. The calculation leaves out thermal and zero-point expansion."]}, "run_times": {"this_property": ["Our DFT code, r²SCAN+rVV10 single point with Bader charges (60 atoms, 90 k-points): 60 s on 16 vCPUs (AMD EPYC)."]}}